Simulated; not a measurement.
{"formula": "Cu2HfTe3", "space_group": "C2/m", "property": "self-trapping of a carrier as a small polaron", "of": {"carrier": "electron"}, "method": {"name": "r²SCAN supercell at one k-point, searched from several distortions in PBEsol, with the carrier's self-interaction avoided by taking its energy from an orbital of the distorted, neutral cell and its forces from a run with a twentieth of it", "program": "VASP 6.6.1, with our DFT code for the permittivities", "known_error": "In 34 cases in oxides and halides, of which only three were free holes, it agreed with measurement on whether a carrier traps itself."}, "notes": ["A starting distortion around a single atom was calculated for Hf and Cu, and for no other element.", "Only a few of the crystal's bonds and sites were distorted, so a trap elsewhere isn't ruled out.", "The values leave out spin–orbit coupling.", "The remaining notes are on the crystal's structure and ground state.", "The ground state's two gaps alone don't show whether spin–orbit coupling has inverted the bands.", "r²SCAN puts Cu's and Ag's filled d levels too high, so such a compound's gap is typically 0.6 to 1.1 eV too narrow, and can close."], "values": {"trapping_energy_eV": 0.0}, "structure": {"cell": {"a": 20.421, "b": 4.079, "c": 7.314, "beta": 98.89}, "sites": [["Cu", "4i", 0.0487, 0, 0.1492], ["Cu", "4i", 0.2859, 0, 0.5752], ["Hf", "4i", 0.3535, 0, 0.9469], ["Te", "4i", 0.0807, 0, 0.8226], ["Te", "4i", 0.2496, 0, 0.2176], ["Te", "4i", 0.4152, 0, 0.6389]], "relaxed_in": "r²SCAN", "starting_structure": "a measured one from the Crystallography Open Database"}, "ground_state": {"method": "r²SCAN", "program": "our DFT code", "energy_above_hull_meV_per_atom": 0, "magnetic_order": "none"}, "notes_on_the_results": {"notes": ["The supercell has 48 atoms, and its images lie 11.0 Å apart. In that cell, at one mean-value k-point, away from Γ, VASP relaxed four starting distortions with PBEsol, in which none bound the electron, and then the likeliest of them with r²SCAN. In r²SCAN, at that k-point, the undistorted cell's lowest empty orbital is 67% on Hf, 19% on Te and 13% on Cu, counting only what lies within spheres about the atoms, which would miss much of it if it is s-like.", "No self-trapped electron was found. From the likeliest starting structure it spread too far to count as localised in both functionals, even when the forces that it exerts on the atoms were artificially increased. So the trapping energy is given as 0. A large polaron, wider than the cell, isn't ruled out."]}, "run_times": {"this_property": ["Our DFT code, r²SCAN single point (12 atoms, 36 k-points): 8 s on 4 vCPUs (AMD EPYC 9R45).", "Our DFT code, r²SCAN DFPT permittivity and Born charges with their ground state (12 atoms, 36 k-points): 3.2 min on 16 vCPUs (AMD EPYC).", "Our DFT code, r²SCAN DFPT Γ-point phonons with their ground state (12 atoms, 36 k-points): 29 min on 16 vCPUs (Intel Xeon)."]}}